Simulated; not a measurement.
{"formula": "BaRhF6", "space_group": "R-3m", "property": "relaxed structure and formation energy", "method": {"name": "r²SCAN", "program": "dft", "known_error": "On oxides and halides in our tests, it missed measured formation enthalpies by 0.07 eV per atom and volumes by 1% on average. Its competing phases and elements may have used one too. Put on one zero, their energies agreed within 0.13 meV per atom in nine of ten, but about one magnetic run in fifty ended in another state."}, "notes": ["A learned potential took the relaxation's first steps, and DFT finished it. No distortion of lower symmetry was looked for, except any that an order of spins or orbitals brings, so the crystal may be unstable against one.", "The hull is built from a list of measured and predicted phases of these elements, in the same method. Most of those were relaxed by a learned potential and then loosely by DFT, which in a few left the potential's cell as it was.", "In our tests the cohesive energies of 22 transition metals missed by 0.4 eV per atom on average, and a compound carries its elements' errors in proportion.", "The formation energy is relative to bcc Ba, fcc Rh and F₂ molecules.", "The calculation leaves out spin–orbit coupling, which is strong on Rh, and can change or remove the moments, and with them the order and any gap.", "r²SCAN can choose the wrong magnetic order, or give one to a crystal that really has none."], "caution": "Some of these results are doubtful; see the notes after them.", "values": {"formation_energy_eV_per_atom": -2.756, "energy_above_hull_meV_per_atom": 0, "cohesive_energy_eV_per_atom": 4.35, "band_gap_eV": 0.41, "gap_is_direct": true, "least_direct_gap_eV": 0.41, "density_g_per_cm3": 5.06, "volume_Å3_per_atom": 14.52, "magnetic_order": "ferromagnetic", "kind_of_order_is_decided_in_this_method": false, "net_moment_μB_per_formula_unit": 1.0, "dimensions_of_bonding": 3, "is_polar": false, "nearest_neighbours_Å": {"Rh–F": 1.92, "Ba–F": 2.8}, "neighbours": {"Ba": "12 F (6 at 2.80 and 6 at 2.87 Å)", "Rh": "6 F at 1.92 Å [RhF₆ octahedron, angles 87 to 93°]", "F": "1 Rh at 1.92 Å and 2 Ba at 2.80 and 2.87 Å"}, "shortest_distances_of_other_pairs_Å": {"Ba–Rh": 3.6}, "lowest_mixture_of_other_formulas": [{"formula": "BaRhF7", "space_group": "P-1", "share_of_atoms": 0.562, "formation_energy_eV_per_atom": -2.503, "structure_is_from": "our own calculations"}, {"formula": "BaRhF5", "space_group": "P2_12_12_1", "share_of_atoms": 0.438, "formation_energy_eV_per_atom": -2.91, "structure_is_by_analogy": true}], "energy_above_that_mixture_meV_per_atom": -74}, "structure": {"cell": {"a": 7.473, "c": 7.204}, "sites": [["Ba", "3a", 0, 0, 0], ["Rh", "3b", 0, 0, 0.5], ["F", "18h", 0.1172, 0.8828, 0.6626]], "relaxed_in": "r²SCAN", "before_relaxation": {"source": "a calculated one from the Materials Project", "space_group": "R-3m", "cell": {"a": 7.468, "c": 7.203}, "sites": [["Ba", "3a", 0, 0, 0], ["Rh", "3b", 0, 0, 0.5], ["F", "18h", 0.1181, 0.8819, 0.6615]]}}, "notes_on_the_results": {"notes": ["Through its 12 F, Ba shares faces with 2 Rh, edges with 6 Ba, and corners with 6 Rh. Through its 6 F, Rh shares faces with 2 Ba, and corners with 6 Ba.", "Another structure of this formula, one built by analogy with a form of BaIrF₆, in space group R-3, lies 3 meV per atom below the crystal, which counts as a tie, and its volume is about 3% smaller.", "The relaxed crystal is itself among the listed phases, one from the Materials Project, and the Materials Project or the COD lists a sample in its space group.", "The magnetic order is undecided, since the lowest states are too close to rank with confidence.", "A distortion to a lower symmetry strains the crystal by up to 2.3% and shifts atoms by up to 0.02 Å, which is averaged out in the structure that is given. Before that averaging, Rh has 6 F (4 at 1.90 and 2 at 1.95 Å).", "The band gap is direct, at the zone-boundary point k = (0.5, 0.5, 0). Both edges of the gap belong to the minority spin. Here k is in the reciprocal axes of the conventional cell.", "Without a U, the gap in r²SCAN of a compound with moments on an open d shell can be several times too narrow."]}, "run_times": {"relaxation_and_ground_state": ["r²SCAN single point, 8 runs (spin-polarised): from 10 s (8 atoms, 100 k-points) to 64 s (16 atoms, 5×5×5 k-mesh, light settings) on 4 vCPUs (AMD EPYC), summing to 2.7 min.", "r²SCAN single point, 2 runs (spin-polarised): 14 s (32 atoms, 108 k-points, light settings) and 17 s (8 atoms, 10×10×10 k-mesh) on 16 vCPUs (AMD EPYC).", "r²SCAN relaxation (8 atoms, 320 k-points, spin-polarised, 5 steps): 29 s on 16 vCPUs (AMD EPYC).", "r²SCAN single point, 6 runs (8 atoms, light settings): from 4 s (250 k-points) to 13 s (192 k-points, spin-polarised) on 4 vCPUs (AMD EPYC), summing to 67 s.", "r²SCAN single point, 11 runs (spin-polarised): from 5 s (16 atoms, 80 k-points, light settings) to 52 s (32 atoms, 128 k-points, light settings) on 16 vCPUs, summing to 2.8 min.", "r²SCAN relaxation, 2 runs (spin-polarised): 13 s (16 atoms, 80 k-points, 6 steps) and 18 s (8 atoms, 160 k-points, 12 steps) on 16 vCPUs (AMD EPYC).", "r²SCAN single point with band energies, 2 runs (8 atoms, 360 k-points, spin-polarised): 13 s (bands at 5 k-points) and 20 s (bands at 311 k-points) on 16 vCPUs (AMD EPYC).", "Together these used 93 vCPU-minutes."]}}